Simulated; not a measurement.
{"fragment": "CH3CHCH", "formula": "C3H5", "face": "hexagonal MoSi₂(10-11)", "about": "Part of a network of reactions for the thermal atomic layer deposition of MoSi2 on itself. The slab was cut from the crystal at rev-vdW-DF2's lattice (a = 4.612, c = 6.600 Å), and is 6.8 Å thick, with its lowest 45% of atoms held and Si outermost. In rev-vdW-DF2 it had the lowest surface energy, by only 0.7%, of 24 endings of 6 low-index faces that aren't polar, each in its smallest cell, at chemical potentials midway between those of the film's equilibria with its two neighbouring solids. In rev-vdW-DF2's tests of this slab with Cl, CO and an adatom, a finer k-mesh than the energies' moved an energy of adsorption by up to 0.02 eV (1.5%), a wider cell (where the site was the same) by 0.02 eV (1.3%), and more held layers by 0.03 eV (2.0%), where the percentages are of those energies' mean size. The solid MoSi2 of a cycle's reactions is the usual form, against which this one's static energy is +0.028 eV an atom in rev-vdW-DF2. The film is taken to be this form of the crystal, though it may grow in another, or be amorphous.", "method": "Plane-wave PAW DFT. rev-vdW-DF2 made the structures and vibrations, from starts that learned potentials proposed, and r²SCAN+rVV10, optB88-vdW and RPBE are single points on those structures. optB88-vdW is close kin to rev-vdW-DF2, so their agreement shows little, and RPBE has no dispersion, so it binds large fragments too weakly. A star marks what is adsorbed. Each fragment is alone in its cell on a clean face, where a film that grows is crowded and rough. Energies are electronic, with no zero-point energy unless they say so. The slab is Mo18Si42, with its lowest 27 atoms held, in a cell of 1.07 nm² by 22.5 Å, with a dipole correction. Its k-mesh is 2×2 shifted for structures and 3×3 for energies, which are extrapolated from a Gaussian smearing of 0.2 eV. Each energy had a search for lower electronic states. rev-vdW-DF2's also tested for a magnet, and the other methods have spin only where it found one. Free molecules and solids were relaxed in rev-vdW-DF2 too, in cells and meshes of their own, and each method has one cutoff for them and the slab. Atoms count as bonded within 1.22 times the sum of their covalent radii plus 0.1 Å, and hollows of different stacking aren't told apart. Wavenumbers are with the slab held still, so by the reduced mass the stretch of a bond to one of its atoms is too low, by up to about half where that atom is much the lighter.", "search": "The learned potential PET-MAD relaxed 112 starts, which were made by docking it at random sites. It then tried 64 changes to the lowest. Another learned potential relaxed 144 more starts. DFT relaxed 5 of the proposed structures.", "known_errors": ["Against 9 binding energies of H, O and small molecules on Ru, Rh and Ir, derived from measurements, the mean absolute error was 0.33 eV (29% of the mean size) in rev-vdW-DF2, 0.49 (43%) in r²SCAN+rVV10, 0.33 (29%) in optB88-vdW and 0.29 (25%) in RPBE. In rev-vdW-DF2, all of them were too strong. RPBE's error is mostly that of NH₃ and two alkanes, which it binds too weakly or not at all. In rev-vdW-DF2, 7 differences between them of over 0.2 eV (0.61 on average) were 25% off, and 100% had the right sign. So rev-vdW-DF2 missed our pass mark (0.2 eV and 25%, with differences under 50% off and 85% right in sign). Trends between faces are barely tested. No measured case had a halogen, a precursor or a large ligand, or was on Mo or a compound.", "A random 75 early fragments were searched again, about three times as hard and from another seed. In rev-vdW-DF2 that found a state over 0.1 eV lower (3% of a mean formation energy) in 6 of them, by at most 0.8 eV. The larger ones among them had had about 50 to 65 starts on PET-MAD, where later ones have 112."], "formation_energy_eV": {"reaction": "3 CH4(g) → CH3CHCH* + 3.5 H2(g)", "rev-vdW-DF2": 1.97, "r²SCAN+rVV10": 2.18, "optB88-vdW": 1.96, "RPBE": 3.04, "range": "1.08 eV, 47% of their mean size (0.22 eV without RPBE)", "signs": "agree"}, "in_rev-vdW-DF2": {"bonded": "C to 1 Mo and 1 Si; C to 1 Mo", "bonds_to_the_slab_Å": {"C1–Si(s)": [1.88], "C1–Mo(s)": [2.37], "C3–Mo(s)": [2.64]}, "own_bonds_Å": {"C1–H2": 1.1, "C1–C3": 1.39, "C3–H4": 1.09, "C3–C5": 1.5, "C5–H6": 1.1, "C5–H7": 1.1, "C5–H8": 1.1}, "bader_charge_e": -0.84, "bader_charges_e": {"C1": -0.87, "H2": 0.03, "C3": -0.1, "H4": 0.03, "C5": 0.03, "H6": 0.01, "H7": 0.02, "H8": 0.01}, "work_function_eV": {"clean": 5.07, "with_it": 4.54}, "d_band_centre_of_the_bonded_atoms_when_clean_eV": -0.1, "largest_move_of_a_slab_atom_Å": 0.46, "wavenumbers_cm-1": "74 131 204 235 273 313 406 628 770 885 920 1000 1045 1198 1235 1351 1407 1420 1453 2918 2975 2976 3005 3045", "poses_and_their_eV_above_it_on_the_structures_mesh": [["C to 1 Mo and 1 Si; C to 1 Mo", 0.0], ["C to 1 Mo and 1 Si", 0.2], ["C to 1 Mo and 1 Si; C to 1 Si", 0.21], ["C to 2 Si; C to 1 Si", 0.27]], "structure_Å": "C1 0.00 0.00 0.84; H2 0.62 -0.88 1.06; C3 0.38 1.18 1.48; H4 -0.35 1.99 1.57; C5 1.49 1.20 2.50; H6 1.94 2.19 2.61; H7 1.06 0.91 3.48; H8 2.28 0.47 2.25; Mo(s) 0.83 1.05 -1.12; Si(s) -1.67 -0.43 0.09"}, "run_times": ["a search for a fragment's poses with the learned potential PET-MAD (68 atoms): 410 s on 16 vCPUs (Intel Xeon).", "relaxations with a learned potential, and not DFT (68 atoms): 22 s on one shared H100.", "rev-vdW-DF2 relaxation of a slab, 6 runs (60 to 68 atoms): 35 to 133 s each on 16 vCPUs (AMD EPYC, Intel Xeon).", "rev-vdW-DF2 single point on a slab, with a search for lower electronic states, 3 runs (60 to 68 atoms): 17 to 295 s each on 16 vCPUs (AMD EPYC, Intel Xeon).", "r²SCAN+rVV10 single point on a slab, with a search for lower electronic states, 2 runs (60 to 68 atoms): 61 to 88 s each on 16 vCPUs (AMD EPYC).", "optB88-vdW single point on a slab, with a search for lower electronic states, 2 runs (60 to 68 atoms): 83 to 101 s each on 16 vCPUs (Intel Xeon).", "RPBE single point on a slab, with a search for lower electronic states, 2 runs (60 to 68 atoms): 23 to 34 s each on 16 vCPUs (AMD EPYC, Intel Xeon).", "rev-vdW-DF2 force constants of an adsorbate by finite differences in the DFT code, 2 runs (68 atoms): 281 to 348 s each on 16 vCPUs (AMD EPYC, Intel Xeon)."]}